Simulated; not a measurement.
{"formula": "Sb", "space_group": "I4_1/amd", "property": "plasma frequency and Fermi velocity", "method": {"name": "r²SCAN+rVV10", "program": "The DFT code and BoltzTraP2 26.3.1", "known_error": "In our tests on 28 metals, its plasma frequencies missed the measured ones by 13% in the median and were mostly too high, most of all in the magnets Fe and FeSn, at 1.7 and 2.6 times the measured."}, "notes": ["BoltzTraP2 interpolated the bands from 780 irreducible k-points. The sums over the Fermi surface are at 300 K, without spin–orbit coupling. The plasma frequency is Drude's, unscreened. All electrons are taken to have one mean free path λ, which isn't calculated. Correlations that make electrons heavier are left out."], "caution": "The crystal's structure or ground state is in some doubt; see the notes after the results.", "values": {"plasma_frequency_eV": 10.44, "rms_fermi_velocity_1e5_m_per_s": 16.0, "resistivity_times_mean_free_path_1e-16_ohm_m2": 7.35, "lowest_plasma_frequency_eV": 10.13, "highest_plasma_frequency_eV": 10.59, "resistivity_times_mean_free_path_along_best_axis_1e-16_ohm_m2": 7.18, "resistivity_times_mean_free_path_along_worst_axis_1e-16_ohm_m2": 7.7}, "structure": {"origin_choice": 2, "cell": {"a": 6.025, "c": 3.158}, "sites": [["Sb", "4a", 0, 0.75, 0.125]], "relaxed_in": "r²SCAN+rVV10", "starting_structure": "a calculated one from the Alexandria database"}, "ground_state": {"method": "r²SCAN+rVV10", "program": "dft", "energy_above_hull_meV_per_atom": 159, "magnetic_order": "none"}, "notes_on_the_results": {"notes": ["The plasma frequency is 10.59 eV in the ab plane and 10.13 along c, with a root mean square of 10.44. On their own k-mesh, these sums have 0.47 states per eV and atom at the Fermi level.", "The resistivity times λ is 7.18 × 10⁻¹⁶ Ω m² in the ab plane and 7.70 along c, with a harmonic mean of 7.35.", "The remaining notes are on the crystal's structure and ground state.", "Another structure of this formula, a measured one (COD 9009655) in space group R-3m, whose strongest bonds, judged by their lengths, form layers, lies 159 meV per atom below the crystal."]}, "run_times": {"this_property": ["r²SCAN+rVV10 single point with band energies, 5 runs (2 atoms, 1,029 k-points): from 6 s (bands at 120 k-points) to 15 s (bands at 780 k-points) on 4 vCPUs (Intel Xeon), summing to 46 s.", "BoltzTraP2, band interpolation and Boltzmann transport, 3 runs (2 atoms, 2 bands): from 6 s (120 irreducible k-points) to 10 s (780 irreducible k-points) on 4 vCPUs (AMD EPYC), summing to 24 s.", "Together these used 4.7 vCPU-minutes."]}}